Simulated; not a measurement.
{"formula": "Zr6C4Sb", "space_group": "Cmcm", "property": "plasma frequency and Fermi velocity", "method": {"name": "r²SCAN", "program": "The DFT code and BoltzTraP2 26.3.1", "known_error": "In our tests on 28 metals, its plasma frequencies missed the measured ones by 13% in the median and were mostly too high, most of all in the magnets Fe and FeSn, at 1.7 and 2.6 times the measured."}, "notes": ["BoltzTraP2 interpolated the bands from 2030 irreducible k-points. The sums over the Fermi surface are at 300 K, without spin–orbit coupling. The plasma frequency is Drude's, unscreened. All electrons are taken to have one mean free path λ, which isn't calculated. Correlations that make electrons heavier are left out."], "structure": {"cell": {"a": 3.461, "b": 11.256, "c": 17.82}, "sites": [["Zr", "4a", 0, 0, 0], ["Zr", "4c", 0, 0.1376, 0.25], ["Zr", "8f", 0, 0.2748, 0.5764], ["Zr", "8f", 0, 0.4643, 0.1458], ["C", "8f", 0, 0.0898, 0.1214], ["C", "8f", 0, 0.3604, 0.0389], ["Sb", "4c", 0, 0.8369, 0.25]], "relaxed_in": "r²SCAN", "starting_structure": "a calculated one from the Alexandria database"}, "values": {"plasma_frequency_eV": 2.52, "rms_fermi_velocity_1e5_m_per_s": 4.47, "resistivity_times_mean_free_path_1e-16_ohm_m2": 35.7, "lowest_plasma_frequency_eV": 1.63, "highest_plasma_frequency_eV": 3.0, "resistivity_times_mean_free_path_along_best_axis_1e-16_ohm_m2": 23.7, "resistivity_times_mean_free_path_along_worst_axis_1e-16_ohm_m2": 84.7}, "ground_state": {"method": "r²SCAN", "program": "dft", "energy_above_hull_meV_per_atom": 10, "magnetic_order": "none"}, "notes_on_the_results": {"notes": ["The plasma frequency is 3.00 eV along a, 2.71 along b and 1.63 along c, with a root mean square of 2.52. On their own k-mesh, these sums have 0.19 states per eV and atom at the Fermi level.", "The resistivity times λ is 23.7 × 10⁻¹⁶ Ω m² along a, 33.3 along b and 84.7 along c, with a harmonic mean of 35.7."]}, "run_times": {"this_property": ["r²SCAN single point with band energies, 10 runs (22 atoms, 160 k-points): from 20 s (bands at 132 k-points) to 1.8 min (bands at 1,015 k-points) on 16 vCPUs (AMD EPYC), summing to 9.7 min.", "BoltzTraP2, band interpolation and Boltzmann transport, 5 runs (22 atoms): from 3 s (8 bands, 54 irreducible k-points) to 21 s (9 bands, 2,030 irreducible k-points) on 4 vCPUs (Intel Xeon), summing to 35 s.", "Together these used 2.6 vCPU-hours."]}}